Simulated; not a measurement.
{"formula": "C12H16Cl2O3S", "space_group": "P-1", "property": "Bader charges", "method": {"name": "r²SCAN+rVV10, with Bader's analysis of the density", "program": "our DFT code", "known_error": "In our tests on over 100 crystals, our DFT code's and VASP's mean charges of an element differed by 0.01 e in the median, and by about 0.3 e at most, in perchlorates, where our DFT code's match a calculation with all the electrons."}, "notes": ["Sites are numbered by element in the order of the structure's list, and are given only where an element's atoms differ by 0.05 e or more.", "A Bader charge is not an oxidation state: in a salt it's usually smaller, and in an alloy it also counts how the atoms share the space.", "Our own script averages the atoms' charges, and gives any maximum of the density on a bond between two like atoms of a non-metal or metalloid to those atoms.", "The remaining notes are on the crystal's structure and ground state.", "In a crystal of molecules, the gap in r²SCAN+rVV10 was typically 35 to 45% narrower than by G₀W₀ in our tests."], "structure": {"cell": {"a": 7.363, "b": 10.133, "c": 10.42, "alpha": 111.95, "beta": 99.62, "gamma": 103.93}, "sites": [["C", "2i", 0.0354, 0.3003, 0.179], ["C", "2i", 0.084, 0.3671, 0.0751], ["C", "2i", 0.1719, 0.281, 0.9625], ["C", "2i", 0.1969, 0.7614, 0.5425], ["C", "2i", 0.2095, 0.8728, 0.4949], ["C", "2i", 0.2043, 0.2892, 0.2734], ["C", "2i", 0.2127, 0.3506, 0.8604], ["C", "2i", 0.3005, 0.8012, 0.6839], ["C", "2i", 0.3234, 0.0232, 0.5852], ["C", "2i", 0.3258, 0.1398, 0.5295], ["C", "2i", 0.4173, 0.9491, 0.7755], ["C", "2i", 0.4287, 0.0591, 0.7251], ["H", "2i", 0.0472, 0.6202, 0.9782], ["H", "2i", 0.0766, 0.8104, 0.8852], ["H", "2i", 0.084, 0.3708, 0.8136], ["H", "2i", 0.108, 0.6454, 0.4715], ["H", "2i", 0.1303, 0.8438, 0.3852], ["H", "2i", 0.1514, 0.2437, 0.3448], ["H", "2i", 0.1827, 0.1548, 0.5139], ["H", "2i", 0.2686, 0.2127, 0.2066], ["H", "2i", 0.255, 0.2764, 0.7736], ["H", "2i", 0.3014, 0.2648, 0.0132], ["H", "2i", 0.3165, 0.3989, 0.3388], ["H", "2i", 0.3319, 0.4578, 0.9175], ["H", "2i", 0.3542, 0.1036, 0.4244], ["H", "2i", 0.4342, 0.2493, 0.6022], ["H", "2i", 0.4985, 0.9785, 0.8846], ["H", "2i", 0.4796, 0.8258, 0.2029], ["O", "2i", 0.0497, 0.6007, 0.7259], ["O", "2i", 0.3101, 0.5314, 0.646], ["O", "2i", 0.3824, 0.7287, 0.896], ["S", "2i", 0.2775, 0.66, 0.7449], ["Cl", "2i", -0.0061, 0.0916, 0.8581], ["Cl", "2i", 0.2568, 0.5566, 0.1786]], "relaxed_in": "r²SCAN+rVV10", "starting_structure": "a measured one from the Crystallography Open Database"}, "values": {"mean_charges_e": {"C": 0.03, "H": 0.06, "O": -1.32, "S": 3.25, "Cl": -0.3}, "charges_of_unlike_sites_e": {"C1": 0.43, "C2": 0.12, "C3": 0.12, "C4": -0.02, "C5": -0.03, "C6": -0.01, "C7": -0.01, "C8": -0.22, "C9": -0.01, "C10": -0.02, "C11": -0.02, "C12": -0.02, "H1": 0.1, "H2": 0.08, "H3": 0.03, "H4": 0.11, "H5": 0.07, "H6": 0.04, "H7": 0.03, "H8": 0.02, "H9": 0.04, "H10": 0.11, "H11": 0.07, "H12": 0.05, "H13": 0.04, "H14": 0.04, "H15": 0.09, "H16": 0.07, "O1": -1.22, "O2": -1.36, "O3": -1.39}, "mean_basin_volumes_Å3": {"C": 9.6, "H": 6.3, "O": 17.2, "S": 5.4, "Cl": 29.5}}, "ground_state": {"method": "r²SCAN+rVV10", "program": "our DFT code", "energy_above_hull_meV_per_atom": 179, "magnetic_order": "none"}, "run_times": {"this_property": ["Our DFT code, r²SCAN+rVV10 single point with Bader charges (68 atoms, 80 k-points): 63 s on 16 vCPUs (Intel Xeon)."]}}